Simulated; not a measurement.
{"formula": "ScVTe2O8", "space_group": "P2_1/c", "property": "point defect", "of": {"defect": "O vacancy", "site": ["O", "4e", 0.2426, 0.5656, 0.8614]}, "method": {"name": "DD-RSH-CAM supercell at one k-point, with the atoms held where r²SCAN+rVV10 left them after a search in PBEsol, and corrected for its size", "program": "Our DFT code for the hybrid's energies, with VASP 6.6.1 for the search and the defect's orbitals, our DFT code for the band gap and the permittivities, and pydefect 0.10.1 for the correction", "known_error": "Seven anion vacancies' levels were 0.2 eV from measured ones on average. Those checks against measurement, and any on this hybrid's levels in the notes, took its energies from VASP, and weren't repeated with our DFT code's, which are used here."}, "notes": ["The remaining notes are on the crystal's structure and ground state.", "In our tests on thirteen oxides of pentavalent V, the gap in r²SCAN was from 13% narrower than the measured one to 30% wider, and more often wider."], "caution": "Some of these results are doubtful; see the notes after them.", "structure": {"cell": {"a": 7.786, "b": 5.072, "c": 17.851, "beta": 112.03}, "sites": [["Sc", "4e", 0.0205, 0.2278, 0.1745], ["V", "4e", 0.2891, 0.2091, 0.4273], ["Te", "4e", 0.2059, 0.6551, 0.0663], ["Te", "4e", 0.3505, 0.7389, 0.2798], ["O", "4e", 0.0309, 0.0986, 0.5708], ["O", "4e", 0.1043, 0.0877, 0.904], ["O", "4e", 0.1152, 0.5641, 0.2521], ["O", "4e", 0.2426, 0.5656, 0.8614], ["O", "4e", 0.2621, 0.0359, 0.2156], ["O", "4e", 0.3424, 0.0926, 0.5295], ["O", "4e", 0.3633, 0.5705, 0.1763], ["O", "4e", 0.46, 0.1262, 0.919]], "relaxed_in": "r²SCAN+rVV10", "starting_structure": "a calculated one from the Materials Project"}, "values": {"host_band_gap_eV": 5.11, "stable_charges": null, "transition_levels": [{"charges": "+2/+1", "above_valence_band_eV": 2.06, "below_conduction_band_eV": 3.05}, {"charges": "+1/-1", "above_valence_band_eV": null, "below_conduction_band_eV": null}]}, "ground_state": {"method": "r²SCAN+rVV10", "program": "our DFT code", "energy_above_hull_meV_per_atom": 0, "magnetic_order": "none"}, "notes_on_the_results": {"notes": ["Charges from +2 to −2 were calculated, in a supercell of 96 atoms whose images lie 9.3 Å apart. There, at one mean-value k-point, away from Γ, VASP relaxed eleven defect structures with PBEsol, and then, with r²SCAN+rVV10, the best at each charge that the defect held. A relaxation stops, often at its first step in the second functional, once it is predicted to gain under 4 meV more in the first or 8 meV in the second, and that gain is counted. One that runs out of steps may have up to 50 meV left. The size correction (after Kumagai and Oba) uses a static permittivity of 14 to 26 by axis. Of three sites it is on the one that is lowest at a charge of +2, by 0.32 and 0.74 eV in PBEsol. Its other charges were started only there, and on another site its levels may differ. Of the eight sites that O has, only three were calculated.", "VASP then ran DD-RSH-CAM on five of the defect's structures and on the perfect cell, with the atoms held. Those are the states that were stable in r²SCAN or might become so, and the hybrid hasn't tested any other charge. The valence-band top is the perfect cell's highest level, moved by r²SCAN's step from its k-point to the true top, and the gap of 5.1 eV is DD-RSH-CAM's by our DFT code. These values leave out spin–orbit coupling, which hardly changes the ground state's gap. DD-RSH-CAM's share of exact exchange falls from 100% at short range to 22% at long range, which is the inverse of the crystal's electronic permittivity, and is half way between at 0.4 Å. Where a band edge is made of d levels whose shell isn't full, DD-RSH-CAM's gap can be far too wide: by 1 to 3 eV in the monoxides from MnO to NiO (Liu et al., 2020, J. Phys.: Condens. Matter 32, 015502). In our tests it is 0.7 eV too wide in TiO₂, whose shell is empty, and in LiCoO₂, whose cobalt has no moment, it is 6.5 eV where HSE06 gives 4.2. Our DFT code then ran each of VASP's DD-RSH-CAM supercells again, with its own PAW files, starting from VASP's spins, and sought no other spin. The hybrid's energies and forces, the potentials for its size corrections and the perfect cell's levels are all our DFT code's. VASP's runs give only the shapes and heights of the defect's orbitals, which decide whether a state counts, and the atoms' shares of the spin.", "The study in r²SCAN has these doubts. At a charge of −1, but for the move of the conduction-band bottom to HSE06's, electrons are bound hardly more deeply than in the perfect crystal, if at all, and may lie on the host. So that charge isn't counted. Whether a charge more negative than 0 is stable isn't known, since that turns on an energy that this method can't give. The hybrid ran only on its structures, so a level beside a charge of −1 isn't settled here either.", "As the Fermi level rises through the gap, the defect's charge seems to go from +2 to +1, then −1. (+2/+1) lies 2.06 eV above the valence-band top and 3.05 eV below the conduction-band bottom. (+1/−1) isn't settled: at a charge of 0, a further electron may well be held like the one before it, but this method can't show by how much. Whatever that state's energy, the charges +1 and −1 cross 4.49 eV above the valence-band top and 0.62 eV below the conduction-band bottom, so the donor level is at least that deep. The charge of −1 may not be stable at all, since the state at a charge of 0 may lie lower.", "Counting from the valence-band top, the study from r²SCAN+rVV10's energies, in HSE06's gap of 4.0 eV, has (+2/+1) at 2.55 eV; (+1/−1) unsettled at 3.52 eV. That puts (+2/+1) 1.44 eV below HSE06's conduction-band bottom. Not all of that study's levels are settled.", "At a charge of +2, one O atom nearby moves 2.7 Å, into the empty site (so that the vacancy is then on that atom's site), and then has 1 V at 1.72 Å and 1 Sc at 2.25 Å. At a charge of +1, with one unpaired electron and 87% of the atoms' spin on one V, one O atom nearby moves 2.8 Å, into the empty site (so that the vacancy is then on that atom's site), and then has 1 V at 1.82 Å, 1 Te at 2.07 Å and 1 Sc at 2.18 Å. At a charge of −1, with one unpaired electron and 80% of the atoms' spin on one V, its nearest V (at first 1.77 Å away) moves about 0.1 Å inwards.", "At a charge of +2, DD-RSH-CAM leaves a force of 2.8 eV/Å, net of any in the perfect cell, on an atom, so that state might gain up to some tenths of an eV by relaxing.", "These further numbers aren't settled. By DD-RSH-CAM's own states, at +2, +1, 0, −1 and −2, (+1/0) lies 1.12 eV inside the conduction band.", "At a charge of +2 and +1 the vacancy has moved from the site that is named to a neighbouring one, which may be of another kind. Only the nearest neighbours are listed, so longer bonds may be left out."]}, "run_times": {"this_property": ["Our DFT code, r²SCAN DFPT permittivity and Born charges with their ground state (48 atoms, 18 k-points, further k-points of its own for the field's response): 6 s on one H100 GPU.", "Our DFT code, RPA@r²SCAN dielectric matrix at one q-point with its ground state (48 atoms, 2 k-points, 2,726 empty bands, 100 eV screening cutoff): 4.8 min on 16 vCPUs (Intel Xeon).", "Our DFT code, DD-RSH-CAM single point (48 atoms, 8 k-points): 7.2 min on 16 vCPUs (Intel Xeon).", "Our DFT code, DD-RSH-CAM's screened stand-in single point with band energies (48 atoms, 8 k-points, bands at 4 k-points): 13 min on 16 vCPUs (Intel Xeon).", "Our DFT code, r²SCAN single point, 2 runs (48 atoms): 14 s (18 k-points) and 27 s (70 k-points) on 16 vCPUs (AMD EPYC).", "Our DFT code, r²SCAN single point with band energies, 3 runs (48 atoms, 18 k-points): from 30 s (bands at 42 k-points) to 32 s (bands at 33 k-points) on 16 vCPUs (AMD EPYC), summing to 92 s.", "Our DFT code, HSE06 single point with band energies (48 atoms, 8 k-points, bands at 4 k-points): 4.1 min on 16 vCPUs (AMD EPYC).", "Our DFT code, r²SCAN single point with band energies (48 atoms, 32 k-points, bands at 4 k-points): 28 s on 16 vCPUs (Intel Xeon).", "Our DFT code, r²SCAN DFPT Γ-point phonons, permittivity and Born charges with their ground state (48 atoms, 18 k-points, further k-points of its own for the field's response): 5.2 min on 16 vCPUs (Intel Xeon).", "pydefect, finite-size charge corrections, 17 runs: 2 to 5 s each on 4 vCPUs, summing to 47 s.", "pydefect, finite-size charge corrections, 4 runs: 4 to 5 s each on 16 vCPUs, summing to 18 s.", "Our DFT code, DD-RSH-CAM single point of a supercell, 5 runs (95 atoms, 1 k-point): from 90 s to 6.7 min on 16 vCPUs (Intel Xeon), summing to 22 min.", "Our DFT code, DD-RSH-CAM single point of a supercell (96 atoms, 1 k-point): 15 min on 4 vCPUs (Intel Xeon).", "Its runs, timed or not, include those on the perfect crystal, and the semilocal search for the defect's structures."]}}